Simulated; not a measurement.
{"formula": "Ni2TiIn", "space_group": "Fm-3m", "property": "relaxed structure and ground state", "method": {"name": "RPBE", "program": "dft", "in_general": "The crystal is relaxed with density functional theory in a plane-wave PAW code, using RPBE, a GGA functional, with spin. DFT starts from a learned potential's guess (PET-MAD or PET-OMat) where that lies near the starting structure, and from the starting structure too where the guess goes far. A few collinear magnetic orders are tried wherever a moment survives, and the relaxation keeps the starting symmetry unless such an order lowers it. All this is at 0 K, for perfectly ordered crystals, without zero-point energy, spin–orbit coupling, a Hubbard U or long-range dispersion forces."}, "values": {"volume_Å3_per_atom": 14.78, "density_g_per_cm3": 7.87, "formation_energy_eV_per_atom": -0.321, "band_gap_eV": 0.0, "magnetic_order": "none"}, "structure": {"cell": {"a": 6.184}, "sites": [["Ni", "8c", 0.25, 0.25, 0.25], ["Ti", "4a", 0, 0, 0], ["In", "4b", 0.5, 0.5, 0.5]], "relaxed_in": "RPBE", "starting_structure": "a calculated one from the Materials Project", "before_relaxation": {"space_group": "Fm-3m", "cell": {"a": 6.126}, "sites": [["Ni", "8c", 0.25, 0.25, 0.25], ["Ti", "4a", 0, 0, 0], ["In", "4b", 0.5, 0.5, 0.5]]}}, "notes_on_the_results": {"notes": ["Relaxed Ni₂TiIn: space group Fm-3m, 4 atoms in the primitive cell, 14.78 Å³ per atom, 7.87 g/cm³", "Neighbours: Ni has 4 In at 2.68 Å, 4 Ti at 2.68 Å and 6 Ni at 3.09 Å. Ti has 8 Ni at 2.68 Å and 6 In at 3.09 Å. In has 8 Ni at 2.68 Å and 6 Ti at 3.09 Å.", "Formation energy: −0.321 eV per atom, from ferromagnetic fcc Ni (space group Fm-3m), hcp Ti (space group P6_3/mmc) and tetragonal In (space group I4/mmm).", "Magnetism: no moments. No lower state came from starting with parallel or opposed spins.", "Band gap (RPBE): none, so it is a metal. The density of states at the Fermi level, averaged over about 0.1 eV, is 0.97 per eV per atom."]}, "run_times": {"this_calculation": ["RPBE single point, 12 runs: from 3 s (4 atoms, 8×8×8 k-mesh, spin-polarised, light settings) to 7 s (8 atoms, 256 k-points, spin-polarised, light settings) on 4 vCPUs (AMD EPYC), summing to 60 s.", "RPBE relaxation, 2 runs (4 atoms): 5 s (9×9×9 k-mesh, 5 steps) and 7 s (15×15×15 k-mesh, 4 steps) on 4 vCPUs (AMD EPYC).", "RPBE single point with band energies (4 atoms, 9×9×9 k-mesh, bands at 132 k-points): 4 s on 4 vCPUs (AMD EPYC).", "Together these used 5.1 vCPU-minutes."]}}